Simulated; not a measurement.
{"formula": "Pd6AlSe2", "space_group": "I4mm", "property": "Bader charges", "method": {"name": "r²SCAN, with Bader's analysis of the density", "program": "our DFT code", "known_error": "In our tests on over 100 crystals, our DFT code's and VASP's mean charges of an element differed by 0.01 e in the median, and by about 0.3 e at most, in perchlorates, where our DFT code's match a calculation with all the electrons."}, "notes": ["Sites are numbered by element in the order of the structure's list, and are given only where an element's atoms differ by 0.05 e or more.", "A Bader charge is not an oxidation state: in a salt it's usually smaller, and in an alloy it also counts how the atoms share the space.", "Our own script averages the atoms' charges, and gives any maximum of the density on a bond between two like atoms of a non-metal or metalloid to those atoms.", "Electrons between the atoms, as in an electride, count as an atom's unless the density has a maximum there."], "values": {"mean_charges_e": {"Pd": -0.24, "Al": 1.79, "Se": -0.18}, "charges_of_unlike_sites_e": {"Pd1": -0.5, "Pd2": 0.14, "Pd3": -0.23, "Pd4": -0.31, "Se1": -0.15, "Se2": -0.22}, "mean_basin_volumes_Å3": {"Pd": 16.9, "Al": 7.1, "Se": 22.0}}, "structure": {"cell": {"a": 3.925, "c": 19.82}, "sites": [["Pd", "2a", 0, 0, 0], ["Pd", "2a", 0, 0, 0.2945], ["Pd", "4b", 0, 0.5, 0.0952], ["Pd", "4b", 0, 0.5, 0.4047], ["Al", "2a", 0, 0, 0.4981], ["Se", "2a", 0, 0, 0.1722], ["Se", "2a", 0, 0, 0.8176]], "relaxed_in": "r²SCAN", "starting_structure": "a calculated one, made by putting other elements into a structure from the Materials Project or the Crystallography Open Database and relaxing it with the learned potential PET-OMat"}, "ground_state": {"method": "r²SCAN", "program": "our DFT code", "energy_above_hull_meV_per_atom": 28, "magnetic_order": "none"}, "run_times": {"this_property": ["Our DFT code, r²SCAN single point with Bader charges (9 atoms, 675 k-points): 44 s on 4 vCPUs (AMD EPYC)."]}}